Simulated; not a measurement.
{"formula": "Sr4SeS3", "space_group": "C2/m", "property": "band gap under pressure", "method": {"name": "r²SCAN+rVV10, from cells of slightly less and more volume with the shape and atoms relaxed, at 0 K", "program": "dft", "known_error": "In our tests of r²SCAN on nine mostly stiff crystals without moments, the gap's dE/d ln V was on average 1.0 eV from the measured one and its dE/dP 7 meV per GPa, though a soft crystal's error per GPa can be many times that."}, "notes": ["The remaining notes are on the crystal's structure and ground state.", "The gap in r²SCAN+rVV10 is typically 20 to 30% too narrow, by our tests."], "structure": {"cell": {"a": 14.241, "b": 4.293, "c": 7.44, "beta": 100.04}, "sites": [["Sr", "4i", 0.1255, 0, 0.3804], ["Sr", "4i", 0.3714, 0, 0.129], ["Se", "2a", 0, 0, 0], ["S", "2d", 0, 0.5, 0.5], ["S", "4i", 0.2514, 0, 0.7491]], "relaxed_in": "r²SCAN+rVV10", "starting_structure": "a calculated one from the Materials Project"}, "values": {"gap_slope_with_pressure_meV_per_GPa": -41.4, "gap_slope_with_log_volume_eV": 2.16, "least_direct_gap_slope_with_log_volume_eV": 1.65, "hydrostatic_bulk_modulus_GPa": 52.2}, "ground_state": {"method": "r²SCAN+rVV10", "program": "dft", "energy_above_hull_meV_per_atom": 5, "band_gap_eV": 2.72, "magnetic_order": "none"}, "notes_on_the_results": {"notes": ["With 2% less and more volume (steps of 0.02 in ln V), and the shape and atoms relaxed, the pressure changes by +1.09 and −1.00 GPa, which is a bulk modulus of 52.2 GPa. Each 1% of volume changes a by 0.33%, b by 0.33% and c by 0.34%, and the angles too.", "The r²SCAN+rVV10 gap changes by −45 meV when squeezed and by +42 meV when stretched, so dE/d ln V is 2.16 eV and dE/dP is −41.4 meV per GPa.", "The least direct gap changes by −35 meV when squeezed and by +31 meV when stretched, so its dE/d ln V is 1.65 eV and its dE/dP is −31.6 meV per GPa."]}, "run_times": {"this_property": ["r²SCAN+rVV10 relaxation in a fixed cell, 7 runs (8 atoms, 200 k-points): from 10 s (2 steps) to 19 s (3 steps) on 16 vCPUs (AMD EPYC), summing to 92 s.", "r²SCAN+rVV10 single point with band energies, 3 runs (8 atoms, 48 k-points, bands at 29 k-points): 11 to 13 s each on 4 vCPUs (AMD EPYC), summing to 36 s.", "Together these used 27 vCPU-minutes."]}}